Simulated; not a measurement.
{"formula": "Pb3V2O8", "space_group": "R-3m", "property": "spin–orbit splittings at the band edges", "method": {"name": "r²SCAN with spin–orbit coupling", "program": "dft", "known_error": "In our tests on 11 semiconductors with no atom heavier than tellurium, r²SCAN's split-off energies were typically 5% under the measured ones (in Carrier and Wei, arXiv:cond-mat/0403409), while its gaps are usually too narrow, and its spin splittings have had only one test against measurement (Sakano et al., arXiv:1205.3005)."}, "notes": ["The bands, and so the gap, were made self-consistent with spin–orbit coupling, with no atom moved.", "The crystal has an inversion, which with time reversal keeps every level twofold, so no band's spins are split.", "Coordinates of k are in the reciprocal axes of the conventional cell.", "The remaining notes are on the crystal's structure and ground state.", "A real form can lie above another if it is made at high pressure or temperature. DFT can also misrank two forms, as r²SCAN puts rutile above anatase, and hcp Co above bcc.", "In our tests on thirteen oxides of pentavalent V, the gap in r²SCAN was from 13% narrower than the measured one to 30% wider, and more often wider.", "With spin–orbit coupling a gap in r²SCAN is usually too narrow, so it needn't be nearer the real one than the gap without."], "caution": "The crystal's structure or ground state is in some doubt; see the notes after the results.", "values": {"r²SCAN_gap_without_the_coupling_eV": 3.35, "r²SCAN_gap_with_the_coupling_eV": 3.11, "valence_top_at": "near k = (0.17, 0.42, 1)", "conduction_bottom_at": "zone-boundary point k = (0, 0, 1.5)", "valence_spin_splitting_meV": 0, "valence_spin_splitting_coefficient_α_eV_Å": 0, "conduction_spin_splitting_meV": 0, "conduction_spin_splitting_coefficient_α_eV_Å": 0}, "structure": {"cell": {"a": 5.7, "c": 20.129}, "sites": [["Pb", "3a", 0, 0, 0], ["Pb", "6c", 0, 0, 0.2015], ["V", "6c", 0, 0, 0.4047], ["O", "6c", 0, 0, 0.3208], ["O", "18h", 0.1643, 0.8357, 0.5669]], "relaxed_in": "r²SCAN", "starting_structure": "a calculated one from the Materials Project"}, "ground_state": {"method": "r²SCAN", "program": "dft", "energy_above_hull_meV_per_atom": 22, "magnetic_order": "none"}, "notes_on_the_results": {"notes": ["Without the coupling, neither edge is a threefold level that lies clear of the other bands, so no split-off energy is given.", "The remaining notes are on the crystal's structure and ground state.", "The crystal lies 22 meV per atom above another structure of this formula, one from the Materials Project in space group P2_1/c."]}, "run_times": {"this_property": ["r²SCAN+SOC single point with band energies (13 atoms, 4×4×4 k-mesh, with a search for the band edges over many further k-points): 9 s on 16 vCPUs (AMD EPYC)."]}}